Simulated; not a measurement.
{"series": "Responses to fields and strains: Fluorite oxides with 2 La on cation sites and 2 Ta on cation sites, in a cell of 32 formula units, as a (001) film at -2% strain", "what_changes": "the host", "about": "These values are gathered from the members' own records, and the series may have further members that aren't given here. A pair of members is compared in the methods that have both. The methods disagree on it if two put it in opposite orders, each by more than any stated margin, and it's otherwise too close to tell if one is within that margin. Signs are counted likewise. A percentage is null where the mean size is within the margin. Agreement between methods doesn't show that they're right.", "quantities": [{"quantity": "the polar phase's static permittivity normal to the film", "methods_and_checks": ["DFT, for one domain at 0 K, from structures that the learned potential PET-MAD proposed. Each functional has its own relaxations. Against measurements, the static permittivity of stress-free cells in r²SCAN+rVV10 had errors of −31 to +145% (8 values) in HfO2 and its alloys and −11 to +27% (6 values) in ZrO2 and its alloys."], "members": [{"member": "Hf0.5Zr0.5O2", "r²SCAN+rVV10": 25.2, "r²SCAN": 25.8, "PBEsol": 26.2, "LDA": 25.2}, {"member": "HfO2", "r²SCAN+rVV10": 22.6, "r²SCAN": 23.1, "PBEsol": 23.6, "LDA": 22.5}, {"member": "ZrO2", "r²SCAN+rVV10": 28.8, "r²SCAN": 29.4, "PBEsol": 29.8, "LDA": 29.2}], "agreement": {"margin": 0.3, "all methods": {"on_each_member's_sign": {"agree": 3, "disagree": 0}, "on_each_pair's_order": {"agree": 3, "disagree": 0}}, "r²SCAN against r²SCAN+rVV10": {"on_each_member's_sign": {"agree": 3, "disagree": 0}, "on_each_pair's_order": {"agree": 3, "disagree": 0}, "mean_difference": 0.567, "mean_absolute_difference_as_percent_of_the_mean_size": 2.2, "mean_absolute_difference_in_changes_between_members_as_percent_of_their_mean_size": 1.6}, "PBEsol against r²SCAN+rVV10": {"on_each_member's_sign": {"agree": 3, "disagree": 0}, "on_each_pair's_order": {"agree": 3, "disagree": 0}, "mean_difference": 1.0, "mean_absolute_difference_as_percent_of_the_mean_size": 3.9, "mean_absolute_difference_in_changes_between_members_as_percent_of_their_mean_size": 0.0}, "LDA against r²SCAN+rVV10": {"on_each_member's_sign": {"agree": 3, "disagree": 0}, "on_each_pair's_order": {"agree": 3, "disagree": 0}, "mean_difference": 0.1, "mean_absolute_difference_as_percent_of_the_mean_size": 0.7, "mean_absolute_difference_in_changes_between_members_as_percent_of_their_mean_size": 8.1}}}, {"quantity": "the polar phase's e33, in C/m²", "methods_and_checks": ["DFT, for one domain at 0 K, from structures that the learned potential PET-MAD proposed. Each functional has its own relaxations. Signs are for an axis along the polarisation, as counted from the fluorite structure. This quantity wasn't checked against measurements in HfO2 or ZrO2."], "members": [{"member": "Hf0.5Zr0.5O2", "r²SCAN+rVV10": -1.09, "r²SCAN": -0.86, "PBEsol": -0.96, "LDA": -1.22}, {"member": "HfO2", "r²SCAN+rVV10": -1.0, "r²SCAN": -0.79, "PBEsol": -0.9, "LDA": -1.11}, {"member": "ZrO2", "r²SCAN+rVV10": -1.29, "r²SCAN": -1.0, "PBEsol": -1.14, "LDA": -1.53}], "agreement": {"margin": 0.015, "all methods": {"on_each_member's_sign": {"agree": 3, "disagree": 0}, "on_each_pair's_order": {"agree": 3, "disagree": 0}}, "r²SCAN against r²SCAN+rVV10": {"on_each_member's_sign": {"agree": 3, "disagree": 0}, "on_each_pair's_order": {"agree": 3, "disagree": 0}, "mean_difference": 0.243, "mean_absolute_difference_as_percent_of_the_mean_size": 21.6, "mean_absolute_difference_in_changes_between_members_as_percent_of_their_mean_size": 27.6}, "PBEsol against r²SCAN+rVV10": {"on_each_member's_sign": {"agree": 3, "disagree": 0}, "on_each_pair's_order": {"agree": 3, "disagree": 0}, "mean_difference": 0.127, "mean_absolute_difference_as_percent_of_the_mean_size": 11.2, "mean_absolute_difference_in_changes_between_members_as_percent_of_their_mean_size": 17.2}, "LDA against r²SCAN+rVV10": {"on_each_member's_sign": {"agree": 3, "disagree": 0}, "on_each_pair's_order": {"agree": 3, "disagree": 0}, "mean_difference": -0.16, "mean_absolute_difference_as_percent_of_the_mean_size": 14.2, "mean_absolute_difference_in_changes_between_members_as_percent_of_their_mean_size": 44.8}}}, {"quantity": "the polar phase's d33 with its plane clamped, in pm/V", "methods_and_checks": ["DFT, for one domain at 0 K, from structures that the learned potential PET-MAD proposed. Each functional has its own relaxations. Signs are for an axis along the polarisation, as counted from the fluorite structure. This quantity wasn't checked against measurements in HfO2 or ZrO2."], "members": [{"member": "Hf0.5Zr0.5O2", "r²SCAN+rVV10": -2.86, "r²SCAN": -2.22, "PBEsol": -2.58, "LDA": -3.16}, {"member": "HfO2", "r²SCAN+rVV10": -2.49, "r²SCAN": -1.96, "PBEsol": -2.31, "LDA": -2.76}, {"member": "ZrO2", "r²SCAN+rVV10": -3.52, "r²SCAN": -2.67, "PBEsol": -3.14, "LDA": -4.12}], "agreement": {"margin": 0.05, "all methods": {"on_each_member's_sign": {"agree": 3, "disagree": 0}, "on_each_pair's_order": {"agree": 3, "disagree": 0}}, "r²SCAN against r²SCAN+rVV10": {"on_each_member's_sign": {"agree": 3, "disagree": 0}, "on_each_pair's_order": {"agree": 3, "disagree": 0}, "mean_difference": 0.673, "mean_absolute_difference_as_percent_of_the_mean_size": 22.8, "mean_absolute_difference_in_changes_between_members_as_percent_of_their_mean_size": 31.1}, "PBEsol against r²SCAN+rVV10": {"on_each_member's_sign": {"agree": 3, "disagree": 0}, "on_each_pair's_order": {"agree": 3, "disagree": 0}, "mean_difference": 0.28, "mean_absolute_difference_as_percent_of_the_mean_size": 9.5, "mean_absolute_difference_in_changes_between_members_as_percent_of_their_mean_size": 19.4}, "LDA against r²SCAN+rVV10": {"on_each_member's_sign": {"agree": 3, "disagree": 0}, "on_each_pair's_order": {"agree": 3, "disagree": 0}, "mean_difference": -0.39, "mean_absolute_difference_as_percent_of_the_mean_size": 13.2, "mean_absolute_difference_in_changes_between_members_as_percent_of_their_mean_size": 32.0}}}, {"quantity": "the tetragonal phase's static permittivity normal to the film, with its fourfold axis along the film's normal", "methods_and_checks": ["DFT, for one domain at 0 K, from structures that the learned potential PET-MAD proposed. Each functional has its own relaxations. Against measurements, the static permittivity of stress-free cells in r²SCAN+rVV10 had errors of −31 to +145% (8 values) in HfO2 and its alloys and −11 to +27% (6 values) in ZrO2 and its alloys."], "members": [{"member": "Hf0.5Zr0.5O2", "note": "In r²SCAN the tetragonal cell has distorted with the cell's own period, and only 21% of the Hf and Zr that could have eight bonds keep them. That can halve its permittivity. The other methods are in a less distorted form.", "r²SCAN+rVV10": 21.6, "r²SCAN": 19.1, "PBEsol": 23.6, "LDA": 24.7}, {"member": "HfO2", "note": "In every method the tetragonal cell has distorted with the cell's own period, and only 14 to 46% of the Hf and Zr that could have eight bonds keep them. That can halve its permittivity.", "r²SCAN+rVV10": 18.8, "r²SCAN": 18.3, "PBEsol": 19.6, "LDA": 20.2}, {"member": "ZrO2", "r²SCAN+rVV10": 22.8, "r²SCAN": 21.9, "PBEsol": 25.2, "LDA": 31.4}], "agreement": {"margin": 0.2, "all methods": {"on_each_member's_sign": {"agree": 3, "disagree": 0}, "on_each_pair's_order": {"agree": 3, "disagree": 0}}, "r²SCAN against r²SCAN+rVV10": {"on_each_member's_sign": {"agree": 3, "disagree": 0}, "on_each_pair's_order": {"agree": 3, "disagree": 0}, "mean_difference": -1.3, "mean_absolute_difference_as_percent_of_the_mean_size": 6.2, "mean_absolute_difference_in_changes_between_members_as_percent_of_their_mean_size": 50.0}, "PBEsol against r²SCAN+rVV10": {"on_each_member's_sign": {"agree": 3, "disagree": 0}, "on_each_pair's_order": {"agree": 3, "disagree": 0}, "mean_difference": 1.73, "mean_absolute_difference_as_percent_of_the_mean_size": 8.2, "mean_absolute_difference_in_changes_between_members_as_percent_of_their_mean_size": 40.0}, "LDA against r²SCAN+rVV10": {"on_each_member's_sign": {"agree": 3, "disagree": 0}, "on_each_pair's_order": {"agree": 3, "disagree": 0}, "mean_difference": 4.37, "mean_absolute_difference_as_percent_of_the_mean_size": 20.7, "mean_absolute_difference_in_changes_between_members_as_percent_of_their_mean_size": 180.0}}}, {"quantity": "the monoclinic phase's static permittivity normal to the film, with its long axis (when stress-free) along the film's normal and its twofold axis in the film's plane", "methods_and_checks": ["DFT, for one domain at 0 K, from structures that the learned potential PET-MAD proposed. Each functional has its own relaxations. Against measurements, the static permittivity of stress-free cells in r²SCAN+rVV10 had errors of −31 to +145% (8 values) in HfO2 and its alloys and −11 to +27% (6 values) in ZrO2 and its alloys."], "members": [{"member": "Hf0.5Zr0.5O2", "r²SCAN+rVV10": 16.2, "r²SCAN": 16.6, "PBEsol": 16.8, "LDA": 15.9}, {"member": "HfO2", "r²SCAN+rVV10": 15.5, "r²SCAN": 15.8, "PBEsol": 16.0, "LDA": 15.2}, {"member": "ZrO2", "r²SCAN+rVV10": 17.0, "r²SCAN": 17.3, "PBEsol": 17.5, "LDA": 16.6}], "agreement": {"margin": 0.2, "all methods": {"on_each_member's_sign": {"agree": 3, "disagree": 0}, "on_each_pair's_order": {"agree": 3, "disagree": 0}}, "r²SCAN against r²SCAN+rVV10": {"on_each_member's_sign": {"agree": 3, "disagree": 0}, "on_each_pair's_order": {"agree": 3, "disagree": 0}, "mean_difference": 0.333, "mean_absolute_difference_as_percent_of_the_mean_size": 2.1, "mean_absolute_difference_in_changes_between_members_as_percent_of_their_mean_size": 6.7}, "PBEsol against r²SCAN+rVV10": {"on_each_member's_sign": {"agree": 3, "disagree": 0}, "on_each_pair's_order": {"agree": 3, "disagree": 0}, "mean_difference": 0.533, "mean_absolute_difference_as_percent_of_the_mean_size": 3.3, "mean_absolute_difference_in_changes_between_members_as_percent_of_their_mean_size": 6.7}, "LDA against r²SCAN+rVV10": {"on_each_member's_sign": {"agree": 3, "disagree": 0}, "on_each_pair's_order": {"agree": 3, "disagree": 0}, "mean_difference": -0.333, "mean_absolute_difference_as_percent_of_the_mean_size": 2.1, "mean_absolute_difference_in_changes_between_members_as_percent_of_their_mean_size": 6.7}}}]}